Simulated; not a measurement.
{"formula": "LiPbYS3", "space_group": "C2/m", "property": "relaxed structure and formation energy", "method": {"name": "r²SCAN", "program": "dft", "known_error": "On compounds other than oxides and halides in our tests, it missed measured formation enthalpies by 0.06 eV per atom and volumes by 1.6% on average. Its competing phases and elements may have used any of our builds. Put on one zero, their energies agreed within 0.13 meV per atom in nine of ten, but about one magnetic run in fifty ended in another state."}, "notes": ["A learned potential took the relaxation's first steps, and DFT finished it. No distortion of lower symmetry was looked for, except any that an order of spins or orbitals brings, so the crystal may be unstable against one.", "The values with spin–orbit coupling rest on a further run, with no atom moved. All the others leave it out. In our tests on four compounds of Pb, formation energies lay 0.12 eV per atom below measured enthalpies on average without the coupling, and 0.03 below with it.", "The hull is built from a list of measured and predicted phases of these elements, in the same method. Most of those were relaxed by a learned potential and then loosely by DFT, which in a few left the potential's cell as it was.", "In our tests the cohesive energies of 22 transition metals missed by 0.4 eV per atom on average, and a compound carries its elements' errors in proportion.", "Without spin–orbit coupling, which lowers free atoms of Tl, Pb, Bi and Po, the cohesive energy is too high.", "A label such as S1 counts that element's sites, in the structure's order.", "The formation energy is relative to bcc Li, fcc Pb, hcp Y (ferromagnetic in r²SCAN, unlike the real metal; the moments lower that metal by about 40 meV per Y atom) and orthorhombic S₈.", "Our list of phases has no other structure of this formula, so none was compared.", "Without spin–orbit coupling, the gap in r²SCAN of a compound of Pb, Bi or Po can be far wider than the real one, as it is in PbTe and Bi₂Te₃.", "With spin–orbit coupling a gap in r²SCAN is usually too narrow, so it needn't be nearer the real one than the gap without."], "values": {"formation_energy_eV_per_atom": -1.607, "energy_above_hull_meV_per_atom": 29, "cohesive_energy_eV_per_atom": 4.5, "band_gap_eV": 1.99, "gap_is_direct": false, "least_direct_gap_eV": 2.14, "density_g_per_cm3": 4.91, "volume_Å3_per_atom": 22.5, "magnetic_order": "none", "formation_energy_with_spin_orbit_eV_per_atom": -1.563, "band_gap_with_spin_orbit_eV": 1.79, "least_direct_gap_with_spin_orbit_eV": 1.93, "dimensions_of_bonding": 3, "is_polar": false, "nearest_neighbours_Å": {"Li–S": 2.54, "Y–S": 2.71, "Pb–S": 2.94}, "neighbours": {"Li": "5 S at 2.54 to 2.83 Å [distorted LiS₅ trigonal bipyramid]", "Pb": "7 S at 2.94 to 3.22 Å", "Y": "6 S at 2.71 to 2.76 Å [YS₆ octahedron, angles 86 to 93°]", "S1": "2 Li at 2.54 Å (180° apart) and 4 Pb at 2.94 Å", "S2": "4 Li at 2.56 Å and 2 Y at 2.72 Å", "S3": "3 Y (2 at 2.75 and 1 at 2.76 Å), 1 Li at 2.78 Å and 2 Pb at 3.11 Å", "S4": "2 Y at 2.71 Å, 1 Li at 2.83 Å and 3 Pb (2 at 3.05 and 1 at 3.22 Å)"}, "shortest_distances_of_other_pairs_Å": {"Li–Li": 3.28, "Li–Y": 3.7, "Li–Pb": 3.85, "Pb–Pb": 3.94, "Y–Y": 3.94}, "lowest_mixture_of_other_formulas": [{"formula": "LiYS2", "space_group": "R-3m", "share_of_atoms": 0.667, "formation_energy_eV_per_atom": -2.123, "structure_is_from": "the Materials Project"}, {"formula": "PbS", "space_group": "Fm-3m", "share_of_atoms": 0.333, "formation_energy_eV_per_atom": -0.666, "structure_is_from": "the Materials Project"}], "energy_above_that_mixture_meV_per_atom": 29}, "structure": {"cell": {"a": 16.938, "b": 3.936, "c": 8.351, "beta": 104.03}, "sites": [["Li", "4i", 0.0008, 0, 0.6968], ["Pb", "4i", 0.3675, 0, 0.938], ["Y", "4i", 0.3348, 0, 0.412], ["S", "2a", 0, 0, 0], ["S", "2d", 0, 0.5, 0.5], ["S", "4i", 0.1676, 0, 0.3596], ["S", "4i", 0.172, 0, 0.8136]], "relaxed_in": "r²SCAN", "before_relaxation": {"source": "a calculated one from the Open Quantum Materials Database", "space_group": "C2/m", "cell": {"a": 16.922, "b": 3.94, "c": 8.345, "beta": 104.09}, "sites": [["Li", "4i", 0.0021, 0, 0.6971], ["Pb", "4i", 0.3668, 0, 0.9361], ["Y", "4i", 0.3347, 0, 0.4117], ["S", "2a", 0, 0, 0], ["S", "2d", 0, 0.5, 0.5], ["S", "4i", 0.167, 0, 0.3592], ["S", "4i", 0.1723, 0, 0.8146]]}}, "notes_on_the_results": {"notes": ["Through its 5 S, Li shares edges with 1 Li, 4 Pb and 4 Y, and corners with 5 Li (Li–S–Li 100 to 180°), 1 Pb and 1 Y. Through its 7 S, Pb shares faces with 2 Pb, edges with 4 Li, 3 Pb and 4 Y, and corners with 1 Li, 2 Pb and 4 Y. Through its 6 S, Y shares edges with 4 Li, 4 Pb and 4 Y, and corners with 1 Li, 4 Pb and 1 Y (Y–S–Y 180°).", "No moments survive from a start with parallel spins.", "The band gap is indirect, from the zone-boundary point k = (1, 0, −0.5) to the zone-boundary point k = (1, 0, 0). The least direct gap lies at the zone-boundary point k = (1, 0, 0). Here k is in the reciprocal axes of the conventional cell."]}, "run_times": {"relaxation_and_ground_state": ["The learned potential PET-MAD, first guess at the structure, which DFT may not use (12 atoms): 9 s on 4 vCPUs (AMD EPYC).", "r²SCAN single point, 3 runs (12 atoms): from 6 s (25 k-points) to 19 s (160 k-points) on 4 vCPUs (Intel Xeon), summing to 39 s.", "r²SCAN relaxation (12 atoms, 36 k-points, 5 steps): 12 s on 4 vCPUs (Intel Xeon).", "r²SCAN single point with band energies, 2 runs (12 atoms, 36 k-points): 9 s (bands at 10 k-points) and 21 s (bands at 60 k-points) on 4 vCPUs (Intel Xeon).", "r²SCAN+SOC single point with band energies, 2 runs (12 atoms, 25 k-points): 5 s (with a search for the band edges over many further k-points) and 8 s (bands at 9 k-points) on 16 vCPUs.", "Together these used 9.5 vCPU-minutes."]}}